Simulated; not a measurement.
{"formula": "LaAlO3", "space_group": "Pm-3m", "property": "point defect", "of": {"defect": "Al vacancy"}, "method": {"name": "r²SCAN supercell at one k-point, searched from several starting structures in PBEsol, corrected for its size, and set against HSE06's band edges", "program": "VASP 6.6.1, with our DFT code for the band edges and the permittivity, and pydefect 0.10.1 for the correction", "known_error": "This sort of defect wasn't checked systematically, but donors' levels deeper than 0.1 eV were 0.4 eV from measured ones on average, and anion vacancies' 0.6 eV; formation energies were 0.5 eV off for Schottky and Frenkel pairs, nearly all in halides, and a like calculation of neutral oxygen vacancies was 0.8 eV off."}, "notes": ["Only the nearest neighbours are listed, so longer bonds may be left out.", "The remaining notes are on the crystal's structure and ground state.", "A measured crystal that otherwise matches it is reported with a distortion to a lower symmetry, which the calculated one lacks.", "The gap in r²SCAN is typically 20 to 30% too narrow, by our tests."], "caution": "Some of these results are doubtful; see the notes after them.", "values": {"stable_charges": null, "transition_levels": null, "formation_energy_with_fermi_level_at_valence_band_top_eV": null, "formation_energy_with_fermi_level_in_mid_gap_eV": null}, "structure": {"cell": {"a": 3.787}, "sites": [["La", "1a", 0, 0, 0], ["Al", "1b", 0.5, 0.5, 0.5], ["O", "3c", 0, 0.5, 0.5]], "relaxed_in": "r²SCAN", "starting_structure": "a calculated one from the Materials Project"}, "ground_state": {"method": "r²SCAN", "program": "our DFT code", "energy_above_hull_meV_per_atom": 0, "magnetic_order": "none"}, "notes_on_the_results": {"notes": ["Charges from +3 to −3 were calculated, in a supercell of 80 atoms whose images lie 10.7 Å apart. There, at one mean-value k-point, away from Γ, VASP relaxed 29 defect structures with PBEsol, and then, with r²SCAN, the best at each charge that the defect held. A relaxation stops, often at its first step in the second functional, once it is predicted to gain under 4 meV more in the first or 8 meV in the second, and that gain is counted. One that runs out of steps may have up to 50 meV left. The size correction (after Kumagai and Oba) uses a static permittivity of 32.", "The band edges are HSE06's, by our DFT code, 4.9 eV apart. Aligned by the mean electrostatic potential, HSE06's valence-band top lies 0.75 eV below r²SCAN's, and its conduction-band bottom 0.10 eV above r²SCAN's, whose gap is 4.01 eV with the supercell's settings. Unless it is said below, a deep level stays put while those edges move, so its depth changes by that edge's shift.", "The defect's levels aren't settled, since the perfect crystal itself gains by the distortion that the defect sets off.", "What follows is what came out all the same, and none of it is settled. Started from the distortion around one of the defect's states, the perfect supercell falls by 0.54 eV in PBEsol, and each state's energy may hold a gain of that kind. As the Fermi level rises through the gap, the defect's charge goes from +1 to 0, then −3. (+1/0) lies 0.99 eV above the valence-band top and 3.88 eV below the conduction-band bottom. (0/−3) lies 1.01 eV above the valence-band top and 3.85 eV below the conduction-band bottom. It takes more than one electron at once (negative U), and there the charge −1 lies 0.10 eV higher and −2 lies 0.24 eV higher.", "At a charge of −3, its 6 nearest O (at first 1.89 Å away) move about 0.15 Å outwards. At a charge of 0, with one unpaired electron and 69% of the atoms' spin on two O, its 6 nearest O (at first 1.89 Å away) move by up to 0.3 Å outwards and 0.4 Å inwards, and two O have formed a bond of 1.36 Å. At a charge of +1, one O atom nearby moves 1.5 Å, and then has 2 O at 1.45 Å.", "At a charge of −1 it can rearrange, but the best such structure that was found misses being stable by 0.10 eV where it comes nearest: one O atom nearby moves 1.1 Å, and then has 1 O at 1.49 Å.", "Formation energy, not settled: 1.49 eV with the Fermi level in mid-gap (4.77 eV at the valence-band top and −5.80 eV at the conduction-band bottom), under the conditions of growth that favour the defect most, with a chemical potential, counted from the element at 0 K, of −7.21 eV for Al, in equilibrium with O₂ gas at 1000 K and 1 bar and solid La₂O₃ from the Materials Project. Under the conditions that favour it least, it costs 7.12 eV more. Where the energy is below zero, the defect would form until it had moved the Fermi level.", "At a charge of 0 the defect can capture an electron from the conduction-band bottom, which frees 3.75 eV. Its luminescence isn't settled, since its levels aren't, so these numbers are only for information. The atoms then move, by 9.7 amu^½ Å in mass-weighted distance, and give 1.18 eV to phonons, so the emission peaks at 2.57 eV. Of that relaxation, 0.38 eV is the correction for the cell's size, mostly for the ions' polarisation beyond it. The motion and its forces are only those within the cell. By the forces that set off that motion, the phonons' mean energy is 79 meV, and so the Huang–Rhys factor is 15. That makes the band 0.72 eV wide at half its height in the cold, and 0.76 eV at 300 K. The two states' parabolas cross 1.4 eV up, which is the classical barrier to capture without light. Any error in HSE06's gap passes into these energies. This capture is at the level (0/−1), 1.11 eV above the valence-band top and 3.75 eV below the conduction-band bottom. That isn't among the levels above, since the state at a charge of −1 misses being stable by 0.10 eV where it comes nearest. In that state, one O atom nearby moves 1.1 Å, and then has 1 O at 1.49 Å.", "At a charge of −1 or above, the vacancy's holes can bond the anions around it in many ways. So further starting structures brought those anions together, or moved one towards the empty site. The most promising new structures, if any, were also relaxed in r²SCAN, and count where it finds them clearly lower. A still lower one isn't ruled out. Much of the conduction-band bottom lies on La, whose 4f levels r²SCAN misplaces, so the defect's levels are less sure than usual. Not every starting structure settled in the search for a distortion that traps a hole at a charge of −3, so a lower state at a charge of −2 may have been missed.", "These further numbers aren't settled. At a charge of −2 the search for a trapped hole found one that is bound by 1.49 eV, but without the hole that structure relaxes in PBEsol to 0.90 eV below the counted one at −3. The distortion that traps the hole costs 0.70 eV, so that its light would peak at 2.67 eV.", "Another form of this crystal is 3 meV per atom lower, so this one may be unstable to a distortion that this supercell can't hold."]}, "run_times": {"this_property": ["Our DFT code, r²SCAN single point (5 atoms, 256 k-points): 3 s on 4 vCPUs (AMD EPYC).", "Our DFT code, HSE06 single point with band energies (5 atoms, 5×5×5 k-mesh, bands at 2 k-points): 7 s on 16 vCPUs (Intel Xeon).", "Our DFT code, r²SCAN single point with band energies (5 atoms, 500 k-points, bands at 4 k-points): 3 s on 4 vCPUs (AMD EPYC).", "Our DFT code, r²SCAN DFPT Γ-point phonons, permittivity and Born charges with their ground state (5 atoms, 256 k-points, further k-points of its own for the field's response): 8 s on 4 vCPUs (AMD EPYC).", "pydefect, finite-size charge corrections, 44 runs: 2 to 4 s each on 4 vCPUs, summing to 1.9 min.", "Its runs, timed or not, include those on the perfect crystal, and any on an element, but not those behind its hull of competing phases."]}}